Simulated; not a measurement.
{"formula": "NbSeSBr2", "space_group": "P-1", "property": "orbital make-up of the electronic states", "method": {"name": "r²SCAN+rVV10, with Löwdin's projections of the states", "program": "our DFT code", "known_error": "In our tests on 61 crystals, our DFT code and VASP agreed within 0.05 eV on a centre and 1 point on a share nine times in ten, but another choice of orbitals often changes a share by 10 to 60% of itself, and typically moves a centre by 0.1 eV, or by 0.3 for an early metal's d and 0.7 for a metal's p."}, "notes": ["Our DFT code projects the states on free atoms' orbitals, made orthogonal by Löwdin's method, and our own script averages over energy, so counts and shares are approximate.", "A shell's centre is the mean energy of the middle 80% of its filled states, over all its element's atoms, and its marks are the means around their 10% and 90% points. Its count includes its share of the bonds, so a formally empty shell has one too.", "Energies are from the valence-band top, and states are counted down to −17 eV. A shell may have gaps between its marks, so its centre is a mean and needn't be a level. Weight in a distant band can pull a mark far out, and the centre too.", "The shares of the highest filled and the lowest empty state are means over any states that are degenerate with them. Those within 0.3 eV can differ, since a flatter band nearby can outweigh that state.", "The rest of the states lies in shells that aren't named, such as most elements' outer s, or in no orbital, as between the atoms. Most metals' empty p shells aren't projected on, so their neighbours' counts and shares take in part of that weight.", "These states are calculated without spin–orbit coupling, which would split Br 4p and Se 4p.", "The remaining notes are on the crystal's structure and ground state.", "The gap in r²SCAN+rVV10 is typically 20 to 30% too narrow, by our tests."], "values": {"filled_shells": {"Nb 4d": {"electrons_per_atom": 4.0, "centre_eV": null, "lower_mark_eV": null, "upper_mark_eV": -0.2}, "Se 4p": {"electrons_per_atom": 4.0, "centre_eV": -3.63, "lower_mark_eV": null, "upper_mark_eV": -1.2}, "S 3p": {"electrons_per_atom": 4.1, "centre_eV": -3.99, "lower_mark_eV": null, "upper_mark_eV": -1.4}, "Br 4p": {"electrons_per_atom": 5.3, "centre_eV": -2.97, "lower_mark_eV": -4.9, "upper_mark_eV": -1.5}}, "shares_within_0.3_eV_of_the_valence_band_top_percent": {"Nb 4d": 68, "Br 4p": 17, "S 3p": 8, "Se 4p": 4, "the rest": 3}, "shares_within_0.3_eV_of_the_conduction_band_bottom_percent": {"Nb 4d": 44, "Se 4p": 22, "S 3p": 22, "Br 4p": 5, "the rest": 8}, "shares_of_the_highest_filled_state_percent": {"Nb 4d": 66, "Br 4p": 18, "Se 4p": 7, "S 3p": 6, "the rest": 2}, "shares_of_the_lowest_empty_state_percent": {"Se 4p": 41, "S 3p": 30, "Nb 4d": 21, "Br 4p": 2, "the rest": 6}}, "structure": {"cell": {"a": 6.636, "b": 6.645, "c": 7.441, "alpha": 90.67, "beta": 112.4, "gamma": 120.12}, "sites": [["Nb", "2i", 0.1263, 0.3762, 0.0005], ["Se", "2i", 0.1612, 0.5709, 0.329], ["S", "2i", 0.2087, 0.7425, 0.8785], ["Br", "2i", 0.2417, 0.0882, 0.23], ["Br", "2i", 0.346, 0.3184, 0.7701]], "relaxed_in": "r²SCAN+rVV10", "starting_structure": "a calculated one, made by putting other elements into a structure from the Materials Project or the Crystallography Open Database and relaxing it with the learned potential PET-OMat"}, "ground_state": {"method": "r²SCAN+rVV10", "program": "our DFT code", "energy_above_hull_meV_per_atom": 2, "magnetic_order": "none"}, "notes_on_the_results": {"notes": ["Part of Nb 4d lies far down, among the s bands, which pull its lower mark down to −9.3 eV, and can pull its centre too, which comes out at −2.99 eV, so neither is given as a value.", "Part of Se 4p lies far down, among the s bands, which pull its lower mark down to −6.9 eV, so that isn't given as a value.", "Part of S 3p lies far down, among the s bands, which pull its lower mark down to −6.7 eV, so that isn't given as a value."]}, "run_times": {"this_property": ["Our DFT code, r²SCAN+rVV10 single point with density of states (10 atoms, 100 k-points, 900-point k-mesh for the density of states): 39 s on 16 vCPUs (AMD EPYC)."]}}